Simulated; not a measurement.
{"formula": "Th3Si2", "space_group": "P4/mbm", "property": "relaxed structure and ground state", "method": {"name": "MS2", "program": "VASP 6.6.1", "in_general": "The crystal is relaxed with density functional theory in VASP, a plane-wave PAW code, using MS2, a meta-GGA functional, with spin. DFT starts from a learned potential's guess (PET-MAD or PET-OMat) where that lies near the starting structure, and from the starting structure too where the guess goes far. A few collinear magnetic orders are tried wherever a moment survives, and the relaxation keeps the starting symmetry unless such an order lowers it. All this is at 0 K, for perfectly ordered crystals, without zero-point energy, spin–orbit coupling, a Hubbard U or long-range dispersion forces. VASP gives the energies, forces and stresses, and our own optimiser moves the atoms and the cell, with the stress corrected for the finite cutoff. In our tests, runs on one structure settled in states up to 0.17 eV per atom apart, and volumes were up to 8% too small."}, "notes": ["Thorium has no stable isotope, so this crystal is radioactive."], "values": {"volume_Å3_per_atom": 24.82, "density_g_per_cm3": 10.07, "formation_energy_eV_per_atom": -0.583, "band_gap_eV": 0.0, "magnetic_order": "none"}, "structure": {"cell": {"a": 7.763, "c": 4.118}, "sites": [["Th", "2a", 0, 0, 0], ["Th", "4h", 0.1817, 0.6817, 0.5], ["Si", "4g", 0.3879, 0.8879, 0]], "relaxed_in": "MS2", "starting_structure": "a calculated one from the Materials Project", "before_relaxation": {"space_group": "P4/mbm", "cell": {"a": 7.867, "c": 4.156}, "sites": [["Th", "2a", 0, 0, 0], ["Th", "4h", 0.1811, 0.6811, 0.5], ["Si", "4g", 0.3875, 0.8875, 0]]}}, "notes_on_the_results": {"notes": ["Relaxed Th₃Si₂: space group P4/mbm, 10 atoms in the primitive cell, 24.82 Å³ per atom, 10.07 g/cm³", "Neighbours: Th1 has 4 Si at 3.13 Å and 8 Th at 3.51 Å. Th2 has 6 Si (2 at 3.06 and 4 at 3.12 Å) and 11 Th (4 at 3.51 and 7 at 3.99 to 4.12 Å). Si has 1 Si at 2.46 Å and 8 Th (2 at 3.06, 4 at 3.12 and 2 at 3.13 Å).", "Formation energy: −0.583 eV per atom, from fcc Th (space group Fm-3m) and Si (space group Fd-3m).", "Magnetism: no moments. No lower state came from starting with parallel spins.", "Band gap (MS2): none, so it is a metal. The density of states at the Fermi level, averaged over about 0.1 eV, is 0.79 per eV per atom."]}, "run_times": {"this_calculation": ["The learned potential PET-MAD, first guess at the structure, which DFT may not use (10 atoms): 13 s on 4 vCPUs (AMD EPYC).", "VASP, MS2 single point, 4 runs (10 atoms): from 2.1 min (90 k-points, light settings) to 5.0 min (90 k-points, spin-polarised, light settings) on 4 vCPUs (AMD EPYC), summing to 14 min.", "The learned potential PET-OMat, finite-difference Hessian to precondition DFT's relaxation, 2 runs (10 atoms): 9 to 11 s each on 4 vCPUs (AMD EPYC).", "VASP, MS2 relaxation, 2 runs (10 atoms): 3.9 min (180 k-points, 3 steps) and 4.1 min (80 k-points, 4 steps) on 16 vCPUs (AMD EPYC).", "VASP, MS2 single point with band energies (10 atoms, 180 k-points, bands at 72 k-points): 3.7 min on 16 vCPUs (AMD EPYC).", "Together these used 4.1 vCPU-hours."]}}